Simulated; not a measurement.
{"molecule": "Y(iPr-fmd)", "what": "The cross section and rate for the ionisation of (N,N'-diisopropylformamidinato)yttrium by electrons, with its polarisability, in the gas", "formula": "C7H15N2Y", "ligands": {"iPr-fmd": "N,N'-diisopropylformamidinato"}, "about": "Each species is calculated as one molecule in vacuum, in its lowest form found. Molecules are chosen to fill series, and some have never been made.", "series": ["The ions of M(iPr-fmd), in the gas", "The ions of YX, in the gas", "The ions of Y(iPr-fmd)ₙ, in the gas"], "method": {"structure": "The lowest form found of the neutral, a singlet, from starts that the learned potential OrbMol-v2 proposed. It was relaxed in ωB97X-D3(BJ), in PySCF.", "cross_section": "The binary-encounter-Bethe (BEB) model of Kim and Rudd (Phys. Rev. A 50, 3954), a formula with no fitted constant, on the binding and kinetic energies of Hartree–Fock orbitals from PySCF 2.15.1. Those are in def2-TZVP. The level with the largest share (99%) of the orbital that ωB97X-D3(BJ)'s ion lacks is moved to ωB97M-V's vertical ionisation energy, as is any that lies above that, and the others keep Hartree–Fock's energies, which are often too deep. The rates depend strongly on those levels, so they're rougher than the peak. It's the total over all the ions that a collision gives, but leaves out excitation followed by autoionisation. Orbitals of like energies are listed together. Atoms beyond Ne have that basis uncontracted, and SBKJC core potentials, after Huo and Kim (Chem. Phys. Lett. 319, 576). Ionisation from those cores is left out.", "on_G₀W₀'s_levels": "The same sum, on ωB97X-D3(BJ)'s orbitals in that basis, with their binding energies from PySCF's G₀W₀ (density-fitted, by analytic continuation), and with no level moved. Each estimates a band of the photoelectron spectrum, without spin–orbit coupling, though beyond about 20 eV a real band often breaks up into satellites. Levels that DFT puts deeper than 40 eV only keep DFT's energies, and are marked so. A level's make-up is Löwdin's, in the free atoms' orbitals.", "dipole_and_polarisability": "ωB97M-V without its VV10 term, in PySCF, with all electrons in x2c-TZVPPall and diffuse functions. The polarisability is the electronic part alone, from the dipole in small static fields."}, "checks_against_measurements": ["On 1 measured peak cross section of a transition metal's compound, BEB on Hartree–Fock's levels is off by 0.30 Å² (2.0%), but that is too few to judge. BEB on G₀W₀'s levels is off by 9.7%.", "The rates, and the cross sections away from the peak, aren't checked.", "On 23 measured first photoelectron bands of transition metals' compounds (mostly closed shells), G₀W₀ is off by a mean of 0.25 eV (2.6%) and at most 0.7 eV, which passes the limit of 5% that was set beforehand. Their deeper levels aren't checked.", "On 16 measured polarisabilities (of hydrides, halides, three metallocenes and OsO4), ωB97M-V is off by a mean of 0.31 Å³ (3.6%), which passes the limit of 6% that was set beforehand, as do its trends. It had no case like this one, so this counts as unchecked."], "vertical_ionisation_energy_eV": {"ωB97M-V": 5.1, "PBE0-D3(BJ)": 4.88, "r²SCAN-D4": 4.7, "B2GP-PLYP-D3(BJ)": 5.03}, "Hartree–Fock_orbitals_[binding_eV,kinetic_eV,electrons]": [[4.7, 9.5, 2, "moved to the ionisation energy"], [9.3, 45.4, 2], [12.1, 40.8, 2], [12.6, 36.9, 2], [13.0, 35.8, 2], [13.6, 32.5, 4], [13.6, 39.5, 2], [14.2, 30.7, 2], [14.8, 27.0, 4], [14.8, 31.4, 2], [14.9, 34.8, 2], [15.8, 29.2, 2], [16.6, 28.6, 6], [18.6, 32.6, 4], [21.4, 38.7, 2], [21.5, 33.7, 2], [23.1, 41.4, 2], [25.5, 35.0, 4], [27.7, 42.0, 2], [29.1, 38.0, 2], [32.3, 47.6, 2], [34.2, 48.0, 2], [36.0, 36.7, 4], [36.9, 37.8, 2], [61.5, 24.6, 2], [306.3, 435.9, 14], [423.1, 601.8, 4]], "BEB_cross_section_Å²": {"8 eV": 3.64, "10 eV": 5.41, "12 eV": 6.79, "15 eV": 9.01, "20 eV": 14.0, "30 eV": 21.0, "50 eV": 26.5, "70 eV": 27.3, "100 eV": 26.1, "200 eV": 20.4, "500 eV": 11.8, "1000 eV": 7.15}, "its_peak": {"eV": 68, "Å²": 27.3}, "BEB_rate_coefficient_for_Maxwellian_electrons_m³_per_s": {"kT = 2 eV": {"value": 7.7e-15, "with_the_methods'_highest_and_lowest_ionisation_energies": [7.7e-15, 1.1e-14]}, "kT = 3 eV": {"value": 2.5e-14, "with_the_methods'_highest_and_lowest_ionisation_energies": [2.5e-14, 3.2e-14]}, "kT = 5 eV": {"value": 7.8e-14, "with_the_methods'_highest_and_lowest_ionisation_energies": [7.8e-14, 9.2e-14]}, "kT = 10 eV": {"value": 2.5e-13, "with_the_methods'_highest_and_lowest_ionisation_energies": [2.5e-13, 2.8e-13]}}, "on_G₀W₀'s_levels": {"G₀W₀_levels_[binding_eV,kinetic_eV,electrons,make-up]": [[5.1, 11.7, 2, "77% Y 5s"], [8.4, 47.4, 2, "80% N 2p"], [10.7, 41.8, 2, "55% N 2p, 20% H 1s"], [11.3, 38.8, 2, "32% N 2p, 28% H 1s"], [12.0, 36.1, 2, "75% C 2p"], [12.5, 40.2, 2, "52% C 2p, 25% N 2p"], [12.6, 32.8, 4, "59% C 2p, 34% H 1s"], [13.1, 31.6, 2, "53% C 2p, 28% H 1s"], [13.5, 35.4, 2, "38% C 2p, 26% H 1s"], [13.8, 32.7, 2, "53% C 2p, 34% H 1s"], [13.9, 27.6, 4, "60% C 2p, 37% H 1s"], [14.6, 30.0, 2, "67% C 2p, 21% H 1s"], [14.9, 30.6, 2, "54% C 2p, 28% N 2p"], [15.4, 28.6, 4, "65% C 2p, 26% H 1s"], [16.8, 32.5, 4, "55% C 2p"], [18.9, 34.1, 2, "41% C 2p, 24% H 1s"], [19.0, 40.0, 2, "29% C 2p, 28% H 1s"], [20.4, 42.1, 2, "30% C 2s, 23% N 2p"], [22.5, 35.9, 4, "48% C 2s, 33% H 1s"], [23.9, 43.4, 2, "40% C 2s, 21% C 2p"], [25.1, 39.0, 2, "57% C 2s"], [27.2, 48.0, 2, "35% N 2s, 27% C 2s"], [29.1, 50.3, 2, "36% N 2s, 30% C 2s"], [32.7, 36.4, 6, "95% Y 4p"], [54.3, 24.7, 2, "99% Y 4s", "DFT's"], [280.2, 435.5, 14, "99% C 1s", "DFT's"], [391.9, 601.3, 4, "100% N 1s", "DFT's"]], "BEB_cross_section_Å²": {"8 eV": 3.36, "10 eV": 5.19, "12 eV": 6.75, "15 eV": 9.93, "20 eV": 16.0, "30 eV": 24.2, "50 eV": 30.2, "70 eV": 31.0, "100 eV": 29.5, "200 eV": 22.8, "500 eV": 13.2, "1000 eV": 7.94}, "its_peak": {"eV": 66, "Å²": 31.0}, "BEB_rate_coefficient_for_Maxwellian_electrons_m³_per_s": {"kT = 2 eV": 7.4e-15, "kT = 3 eV": 2.5e-14, "kT = 5 eV": 8.4e-14, "kT = 10 eV": 2.9e-13}, "agreement": "Its first level, at 5.08 eV, is within 1% of ωB97M-V's vertical ionisation energy. Its peak is 14% above that on Hartree–Fock's levels, and its rate at kT = 3 eV is 1% above theirs."}, "in_ωB97M-V": {"dipole_moment_D": 3.37, "mean_polarisability_Å³": 36.5}, "atoms_in_ωB97X-D3(BJ)_Å": "Y 0.000 0.000 0.000; C -4.046 -0.905 -0.184; C -3.556 0.507 0.137; C -3.726 1.448 -1.056; N -2.159 0.470 0.548; C -1.799 0.854 1.758; N -0.518 0.796 2.069; C -0.049 1.204 3.387; C 0.930 2.371 3.257; C 0.585 0.014 4.109; H -3.455 -1.334 -1.010; H -5.105 -0.896 -0.487; H -3.937 -1.566 0.690; H -4.157 0.902 0.981; H -3.389 2.465 -0.806; H -4.780 1.496 -1.374; H -3.126 1.092 -1.910; H -2.550 1.217 2.491; H -0.923 1.545 3.977; H 0.455 3.227 2.753; H 1.287 2.699 4.246; H 1.805 2.069 2.658; H 0.937 0.303 5.112; H 1.450 -0.361 3.537; H -0.135 -0.811 4.214", "run_times": ["ωB97X-D3(BJ) relaxations of a neutral species, with its vibrations, and its single points in four functionals and with spin–orbit coupling, and its ions at that structure, its Hartree–Fock orbitals and its dipole in small fields, in PySCF (25 atoms): 1,464 s on 16 vCPUs (AMD EPYC).", "ωB97X-D3(BJ) single points of a neutral and its cation, with the neutral's Hartree–Fock orbitals and G0W0 levels, in PySCF (25 atoms): 333 s on 16 vCPUs (AMD EPYC)."]}